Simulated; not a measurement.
{"formula": "ZrCrB2", "space_group": "Amm2", "property": "plasma frequency and Fermi velocity", "method": {"name": "r²SCAN", "program": "The DFT code and BoltzTraP2 26.3.1", "known_error": "In our tests on 28 metals, its plasma frequencies missed the measured ones by 13% in the median and were mostly too high, most of all in the magnets Fe and FeSn, at 1.7 and 2.6 times the measured."}, "notes": ["BoltzTraP2 interpolated the bands from 1782 irreducible k-points. The sums over the Fermi surface are at 300 K, without spin–orbit coupling. The plasma frequency is Drude's, unscreened. All electrons are taken to have one mean free path λ, which isn't calculated. Correlations that make electrons heavier are left out.", "The remaining notes are on the crystal's structure and ground state.", "r²SCAN puts the magnetic metals Cr, Fe and Co too low in energy beside many of their compounds, so one that has been made can seem unstable, most of all where that element is among its competing phases."], "caution": "Some of these results are doubtful; see the notes after them.", "values": {"plasma_frequency_eV": 1.28, "rms_fermi_velocity_1e5_m_per_s": 2.83, "resistivity_times_mean_free_path_1e-16_ohm_m2": 91.6, "lowest_plasma_frequency_eV": 0.96, "highest_plasma_frequency_eV": 1.7, "resistivity_times_mean_free_path_along_best_axis_1e-16_ohm_m2": 55.4, "resistivity_times_mean_free_path_along_worst_axis_1e-16_ohm_m2": 163}, "structure": {"cell": {"a": 3.081, "b": 3.148, "c": 8.94}, "sites": [["Zr", "2a", 0, 0, 0], ["Cr", "2b", 0.5, 0, 0.284], ["B", "2a", 0, 0, 0.717], ["B", "2b", 0.5, 0, 0.621]], "relaxed_in": "r²SCAN", "starting_structure": "a guess, made by putting other elements into a known structure and scaling its cell"}, "ground_state": {"method": "r²SCAN", "program": "dft", "energy_above_hull_meV_per_atom": 276, "magnetic_order": "none"}, "notes_on_the_results": {"notes": ["The plasma frequency is 1.70 eV along a, 1.05 along b and 0.96 along c, with a root mean square of 1.28. On their own k-mesh, these sums have 0.085 states per eV and atom at the Fermi level.", "The resistivity times λ is 55.4 × 10⁻¹⁶ Ω m² along a, 117 along b and 163 along c, with a harmonic mean of 91.6.", "In this method it has few carriers, whose number rests on a slight overlap of the bands, so these figures are only rough."]}, "run_times": {"this_property": ["r²SCAN single point with band energies, 4 runs (4 atoms, 972 k-points): from 12 s (bands at 285 k-points) to 14 s (bands at 320 k-points) on 4 vCPUs (AMD EPYC), summing to 52 s.", "r²SCAN single point with band energies (4 atoms, 972 k-points, bands at 1,782 k-points): 9 s on 16 vCPUs (AMD EPYC).", "BoltzTraP2, band interpolation and Boltzmann transport, 3 runs (4 atoms): from 4 s (3 bands, 285 irreducible k-points) to 23 s (4 bands, 1,782 irreducible k-points) on 4 vCPUs (AMD EPYC), summing to 33 s.", "Together these used 8.1 vCPU-minutes."]}}